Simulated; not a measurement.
{"formula": "BiNiCrO5", "space_group": "P-1", "property": "relaxed structure and formation energy", "method": {"name": "r²SCAN+U (U = 2.4 eV on Ni and 1 eV on Cr)", "program": "dft", "known_error": "On oxides and halides with a U in our tests, it missed measured formation enthalpies by 0.03 eV per atom and volumes by 1% on average. Its competing phases and elements may have used any of our builds. Put on one zero, their energies agreed within 0.13 meV per atom in nine of ten, but about one magnetic run in fifty ended in another state."}, "notes": ["The values with spin–orbit coupling rest on a further run, with no atom moved and the spins started along c. All the others leave it out. In our tests on four compounds of Pb, formation energies lay 0.12 eV per atom below measured enthalpies on average without the coupling, and 0.03 below with it.", "The hull is built from a list of measured and predicted phases of these elements, in the same method. Most of those were relaxed by a learned potential and then loosely by DFT, which in a few left the potential's cell as it was.", "The energies of the metals with a U, and of O₂, F₂ and Cl₂, each have a shift that is fitted to measured formation enthalpies.", "A label such as O1 counts that element's sites, in the structure's order.", "The formation energy is relative to rhombohedral Bi, Ni's fitted energy, Cr's fitted energy and O₂'s fitted energy.", "Our list of phases has no other structure of this formula, so none was compared.", "In our tests on oxides, the gap in r²SCAN with a U missed measured ones by 0.5 eV on average, and was about as often too wide as too narrow.", "r²SCAN+U can choose the wrong magnetic order, or give one to a crystal that really has none."], "caution": "Some of these results are doubtful; see the notes after them.", "structure": {"cell": {"a": 5.22, "b": 6.76, "c": 6.804, "alpha": 111.32, "beta": 106.32, "gamma": 96.34}, "sites": [["Bi", "2i", 0.1029, 0.2636, 0.0321], ["Ni", "2i", 0.3312, 0.8593, 0.7372], ["Cr", "2i", 0.34, 0.3119, 0.6095], ["O", "2i", 0.0809, 0.2773, 0.3748], ["O", "2i", 0.2369, 0.1412, 0.7229], ["O", "2i", 0.2692, 0.9961, 0.0524], ["O", "2i", 0.3676, 0.735, 0.4283], ["O", "2i", 0.4136, 0.5835, 0.7948]], "relaxed_in": "r²SCAN+U (U = 2.4 eV on Ni and 1 eV on Cr)", "before_relaxation": {"source": "a calculated one from the Open Quantum Materials Database", "space_group": "P-1", "cell": {"a": 5.201, "b": 6.723, "c": 6.743, "alpha": 111.3, "beta": 107.52, "gamma": 95.32}, "sites": [["Bi", "2i", 0.0901, 0.2654, 0.0245], ["Ni", "2i", 0.3297, 0.8588, 0.738], ["Cr", "2i", 0.345, 0.3129, 0.6124], ["O", "2i", 0.0781, 0.2866, 0.3742], ["O", "2i", 0.228, 0.1352, 0.7174], ["O", "2i", 0.2724, 0.9973, 0.0564], ["O", "2i", 0.3505, 0.7351, 0.415], ["O", "2i", 0.4194, 0.5884, 0.803]]}}, "values": {"formation_energy_eV_per_atom": -1.544, "energy_above_hull_meV_per_atom": 50, "band_gap_eV": 0.44, "gap_is_direct": false, "least_direct_gap_eV": 0.51, "density_g_per_cm3": 6.37, "volume_Å3_per_atom": 13.03, "magnetic_order": "ferrimagnetic", "kind_of_order_is_decided_in_this_method": true, "net_moment_μB_per_formula_unit": 1.0, "formation_energy_with_spin_orbit_eV_per_atom": -1.489, "band_gap_with_spin_orbit_eV": 0.43, "dimensions_of_bonding": 3, "is_polar": false, "nearest_neighbours_Å": {"Cr–O": 1.66, "Ni–O": 2.03, "Bi–O": 2.12}, "neighbours": {"Bi": "5 O at 2.12 to 2.39 Å", "Ni": "6 O at 2.03 to 2.14 Å [NiO₆ octahedron, angles 80 to 103°]", "Cr": "4 O at 1.66 to 1.73 Å [CrO₄ tetrahedron, angles 106 to 115°]", "O1, O2 and O5": "1 Cr at 1.70 to 1.73 Å, 1 Ni at 2.05 to 2.10 Å (Cr–O–Ni 131 to 134°) and 1 Bi at 2.30 to 2.39 Å", "O3": "2 Ni at 2.05 and 2.14 Å and 2 Bi at 2.12 and 2.25 Å", "O4": "1 Cr at 1.66 Å and 1 Ni at 2.03 Å (Cr–O–Ni 123°)"}, "shortest_distances_of_other_pairs_Å": {"Ni–Ni": 3.21, "Ni–Cr": 3.25, "Bi–Ni": 3.28, "Bi–Cr": 3.42, "Bi–Bi": 3.44, "Cr–Cr": 3.83}, "lowest_mixture_of_other_formulas": [{"formula": "Bi6Cr2O15", "space_group": "Ccc2", "share_of_atoms": 0.479, "formation_energy_eV_per_atom": -1.566, "structure_is_from": "the Materials Project"}, {"formula": "NiCrO4", "space_group": "Cmcm", "share_of_atoms": 0.25, "formation_energy_eV_per_atom": -1.564, "structure_is_from": "the Materials Project"}, {"formula": "NiO", "space_group": "Fm-3m", "share_of_atoms": 0.167, "formation_energy_eV_per_atom": -1.234, "structure_is_from": "the Materials Project"}, {"formula": "Cr2O3", "space_group": "R-3c", "share_of_atoms": 0.104, "formation_energy_eV_per_atom": -2.375, "structure_is_from": "the Materials Project"}], "energy_above_that_mixture_meV_per_atom": 50}, "notes_on_the_results": {"notes": ["DFT reaches this structure both by itself and after a learned potential has taken the relaxation's first steps. No distortion of lower symmetry was looked for, except any that an order of spins or orbitals brings, so the crystal may be unstable against one.", "Through its 5 O, Bi shares edges with 1 Bi and 3 Ni, and corners with 1 Ni and 3 Cr. Through its 6 O, Ni shares edges with 3 Bi and 1 Ni, and corners with 1 Bi and 4 Cr. Through its 4 O, Cr shares corners with 3 Bi and 4 Ni.", "Occupations of the d shells' natural orbitals, out of 1 for each spin, with U = 1 eV on Cr and 2.4 eV on Ni: Ni, majority 1.00 × 3, 0.99 × 2 and minority 0.99 × 3, 0.15, 0.14; Cr, majority 0.96, 0.44, 0.43, 0.40, 0.37 and minority 0.38, 0.37, 0.36, 0.33, 0.25.", "The electrons with a U may settle in several states, and this is the lowest that a search found in this cell.", "The band gap is indirect, from a point near k = (0.23, −0.54, 0.17) to a point near k = (0.5, −0.27, 0.04). Both edges of the gap belong to the minority spin. The least direct gap within one spin lies at the zone-boundary point k = (0.5, −0.5, 0). Here k is in the reciprocal axes of the conventional cell.", "Spin–orbit coupling changes the gap by at most a third, and on average narrows the direct gaps by under a third of the least one, so the bands are taken not to be inverted by it."]}, "run_times": {"relaxation_and_ground_state": ["The learned potential PET-OMat, first guess at the structure, which DFT may not use (16 atoms): 15 s on 4 vCPUs (AMD EPYC).", "r²SCAN+U single point, 53 runs: from 8 s (16 atoms, 96 k-points, light settings) to 40 s (16 atoms, 288 k-points, spin-polarised) on 16 vCPUs (AMD EPYC), summing to 17 min.", "r²SCAN+U single point, 2 runs (16 atoms, 36 k-points, spin-polarised, light settings): 13 to 17 s each on 4 vCPUs (AMD EPYC).", "r²SCAN+U search for the lowest filling of the orbitals, 3 runs (16 atoms, spin-polarised, light settings): from 18 s (18 k-points) to 2.8 min (12 k-points) on 4 vCPUs (AMD EPYC), summing to 4.9 min.", "r²SCAN+U relaxation, 4 runs (spin-polarised): from 24 s (16 atoms, 48 k-points, 7 steps) to 62 s (32 atoms, 50 k-points, 9 steps) on 16 vCPUs (AMD EPYC), summing to 3.2 min.", "r²SCAN+U single point with band energies, 3 runs (16 atoms, spin-polarised): from 12 s (60 k-points, bands at 21 k-points) to 51 s (210 k-points, bands at 318 k-points) on 16 vCPUs (AMD EPYC), summing to 90 s.", "r²SCAN+U+SOC single point with band energies, 2 runs (16 atoms, 60 k-points): 41 s (with a search for the band edges over many further k-points) and 48 s (bands at 21 k-points) on 16 vCPUs (AMD EPYC).", "Together these used 6.6 vCPU-hours."]}}